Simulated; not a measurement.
{"formula": "Li7TaO6", "space_group": "R3", "property": "point defect", "of": {"defect": "Cl on O's site", "site": ["O", "9b", 0.0555, 0.3539, 0.932]}, "method": {"name": "r²SCAN supercell at one k-point, searched from several starting structures in PBEsol, relaxed in VASP, given its energies by single points in our DFT code, corrected for its size, and set against HSE06's band edges", "program": "VASP 6.6.1 for the supercells' structures, with our DFT code for their energies, our DFT code for the band edges and the permittivity, and pydefect 0.10.1 for the correction", "known_error": "Twenty donors' levels were 0.15 eV from measured ones on average, but the seven deeper than 0.1 eV were 0.4 off and the worst 1.4; formation energies were 0.5 eV off for Schottky and Frenkel pairs, nearly all in halides, and a like calculation of neutral oxygen vacancies was 0.8 eV off. All those tests but the oxygen vacancies' had VASP's energies for the supercells, and not our DFT code's. The cells weren't relaxed again in our DFT code, which would usually change the energies only slightly. A capture's relaxation and emission peak are more sensitive to that."}, "notes": ["Charges from +1 to −1 were calculated, in a supercell of 84 atoms whose images lie 9.7 Å apart. There, at one mean-value k-point, away from Γ, VASP relaxed nine defect structures with PBEsol, and then, with r²SCAN, the best at each charge that the defect held. A relaxation stops, often at its first step in the second functional, once it is predicted to gain under 4 meV more in the first or 8 meV in the second, and that gain is counted. One that runs out of steps may have up to 50 meV left. The size correction (after Kumagai and Oba) uses a static permittivity of 11.4 to 14.2 by axis. Of two sites it is on the one that is lowest at a charge of +1, by 0.05 eV in PBEsol. Its other charges were started only there, and on another site its levels may differ.", "The remaining notes are on the crystal's structure and ground state.", "In a wide-gap oxide of Ti, V, Nb, Ta, Mo or W, the gap in r²SCAN is typically 0 to 15% below the measured edge of absorption, by our tests."], "caution": "Some of these results are doubtful; see the notes after them.", "values": {"host_band_gap_eV": 6.1, "stable_charges": [1, 0], "further_charges_may_be_stable": true, "transition_levels": [{"charges": "+1/0", "above_valence_band_eV": 5.23, "below_conduction_band_eV": 0.87}], "formation_energy_with_fermi_level_at_valence_band_top_eV": {"+1": -2.22, "0": 3.0, "-1": 9.84}, "formation_energy_with_fermi_level_in_mid_gap_eV": 0.83, "growth_for_these_energies": {"favours_the_defect": "most", "chemical_potentials_from_elements_at_0_K_eV": {"Cl": -3.76, "O": -5.18}, "in_equilibrium_with": ["the phases into which the crystal would decompose, in its place", "elemental Ta", "solid Li₂O from the Materials Project", "solid LiCl from the Materials Project"]}, "unpaired_electrons": {"+1": 0, "0": 1}, "capture_of_a_carrier": {"charge_before": 0, "captures": "hole", "zero_phonon_line_eV": 5.23, "relaxation_energy_eV": null, "mean_phonon_energy_meV": null, "huang_rhys_factor": null, "classical_barrier_to_nonradiative_capture_eV": null, "emission_peak_if_radiative_eV": null, "emission_width_at_300_K_eV": null}}, "structure": {"cell": {"a": 5.516, "c": 14.574}, "sites": [["Li", "3a", 0, 0, 0], ["Li", "9b", 0.0059, 0.3893, 0.4619], ["Li", "9b", 0.0163, 0.7291, 0.564], ["Ta", "3a", 0, 0, 0.3475], ["O", "9b", 0.0487, 0.6766, 0.0949], ["O", "9b", 0.0555, 0.3539, 0.932]], "relaxed_in": "r²SCAN", "starting_structure": "a calculated one from the Materials Project"}, "ground_state": {"method": "r²SCAN", "program": "our DFT code", "energy_above_hull_meV_per_atom": 35, "magnetic_order": "none"}, "notes_on_the_results": {"notes": ["Aligned by the mean electrostatic potential, HSE06's valence-band top lies 0.77 eV below r²SCAN's, and its conduction-band bottom 0.32 eV above r²SCAN's, whose gap is 5.01 eV with the supercell's settings. These values leave out spin–orbit coupling, which narrows the ground state's gap by 0.05 eV. Unless it is said below, a deep level stays put while those edges move, so its depth changes by that edge's shift.", "The formation energies and levels are from single points in our DFT code with r²SCAN, at the same k-point, on the structures that VASP relaxed: the perfect cell's and the defect's at charges of +1, 0 and −1. The elements' energies are our DFT code's too, as the chemical potentials are. The structures, the spins, the orbitals that decide which states count and the relaxation that follows a capture are VASP's. So are r²SCAN's own gap and band edges above, and the energy by which the perfect crystal traps a carrier, which therefore compares only roughly with the energies here.", "At a charge of +1, it has 5 Li at 2.12 to 2.37 Å and 1 Ta at 2.59 Å, where O had 5 Li at 1.94 to 2.07 Å and 1 Ta at 2.03 Å, and lies 0.3 Å off the site. At a charge of 0, with one unpaired electron and 82% of the atoms' spin on one Ta, it has 5 Li at 2.12 to 2.35 Å and 1 Ta at 2.53 Å, where O had 5 Li at 1.94 to 2.07 Å and 1 Ta at 2.03 Å, and lies 0.4 Å off the site.", "These energies put the crystal 35 meV per atom above its competing phases of other formulas, so it is taken as level with them, which narrows the chemical potentials' range or fixes them.", "At a charge of 0 the defect can capture a hole from the valence-band top, which frees 5.23 eV. The energy that the atoms then give to phonons is too sensitive to the small forces that were left on the initial structure, so it isn't given, and nor is what follows from it. Any error in HSE06's gap passes into these energies. The hole is taken from its band's edge, though by this method it first traps itself in this crystal, by 0.92 eV, which would lower the zero-phonon line by as much.", "At a charge of −1 the extra electrons spread widely from each of the search's usual starting structures that settled in PBEsol, whose conduction band lies too low. A DX centre isn't ruled out.", "Cl₂ and O₂ are taken as no richer than at 1000 K and 1 bar, and all else is at 0 K. With the Fermi level less than 2.22 eV above the valence-band top its energy is below zero, so it would form until it had pushed the Fermi level back.", "At a charge of −1, where it isn't stable, the last carriers may be the band's own, which only so small a cell holds near the defect. Only the nearest neighbours are listed, so longer bonds may be left out. In such a compound of Ta, HSE06's gap may be too wide as well as too narrow, and the levels' depths err with it. The edges' error also passes into the formation energies of charged states, and of those with a shallow or localised carrier."]}, "run_times": {"this_property": ["Our DFT code, HSE06 single point with band energies (14 atoms, 50 k-points, bands at 4 k-points): 29 s on 16 vCPUs (AMD EPYC).", "Our DFT code, r²SCAN single point with band energies (14 atoms, 196 k-points, bands at 4 k-points): 10 s on 4 vCPUs (AMD EPYC).", "Our DFT code, r²SCAN DFPT Γ-point phonons, permittivity and Born charges with their ground state (14 atoms, 4×4×4 k-mesh, further k-points of its own for the field's response): 13 s on 16 vCPUs (AMD EPYC).", "pydefect, finite-size charge corrections, 11 runs: 2 s each on 4 vCPUs (Intel Xeon), summing to 22 s.", "Our DFT code, r²SCAN single point, 4 runs (84 atoms, 1 k-point): from 10 s (charged cell) to 27 s on 4 vCPUs (Intel Xeon), summing to 73 s.", "Its runs, timed or not, include those on the perfect crystal, and any on an element, but not those behind its hull of competing phases."]}}